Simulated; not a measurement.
{"step": "CH3O* → CH3* + O*", "face": "Ru(10-15)", "about": "Part of a network of reactions for the thermal atomic layer deposition of Ru on itself. The slab was cut from the crystal at rev-vdW-DF2's lattice (a = 2.711, c = 4.276 Å), and is 7.2 Å thick, with its lowest 50% of atoms held. It has narrow (0001) terraces, between steps of both close-packed sorts. In rev-vdW-DF2's tests of this slab with Cl, CO and an adatom, a finer k-mesh than the energies' moved an energy of adsorption by up to 0.01 eV (0.6%), a wider cell (where the site was the same) by 0.01 eV (0.6%), and more held layers by 0.13 eV (7.0%), where the percentages are of those energies' mean size.", "method": "Plane-wave PAW DFT in our DFT code. rev-vdW-DF2 made the structures and vibrations, from starts that learned potentials proposed, and r²SCAN+rVV10, optB88-vdW and RPBE are single points on those structures. optB88-vdW is close kin to rev-vdW-DF2, so their agreement shows little, and RPBE has no dispersion, so it binds large fragments too weakly. A star marks what is adsorbed. Each fragment is alone in its cell on a clean face, where a film that grows is crowded and rough. Energies are electronic, with no zero-point energy unless they say so. The slab is Ru80, with its lowest 40 atoms held, in a cell of 1.35 nm² by 22.5 Å, with a dipole correction. Its k-mesh is 2×2 shifted for structures and 3×3 for energies, which are extrapolated from a Gaussian smearing of 0.2 eV. Each energy had a search for lower electronic states. rev-vdW-DF2's also tested for a magnet, and the other methods have spin only where it found one. Wavenumbers are with the slab held still, so by the reduced mass the stretch of a bond to one of its atoms is too low, by up to about half where that atom is much the lighter. Reactants and products are each at their lowest found, and apart, from runs that aren't among those timed here. Atoms count as bonded within 1.22 times the sum of their covalent radii plus 0.1 Å, and hollows of different stacking aren't told apart.", "search": "The learned potential PET-MAD began 18 scans and 40 guesses with the bonds half made, and refined the lowest, which it also tried at 24 other places. Another learned potential climbed from 32 copies of the lowest tops. DFT tried 3 of the lowest paths, and a lower one may exist. Moves between sites and conformers are taken to be faster than the step. One calculator jumped between all these structures, which is the likely cause of any warning on its trajectory's energy.", "known_errors": ["Against 15 barriers of small molecules on Ru, Rh, Ir and NiAl, derived from measurements (three are those of functionals that match molecular beams, one of them RPBE), the mean absolute error was 0.41 eV (46% of the mean size) in rev-vdW-DF2, 0.50 (55%) in r²SCAN+rVV10, 0.35 (39%) in optB88-vdW and 0.16 (18%) in RPBE. On average rev-vdW-DF2 put the 7 from the gas 0.56 eV (77%) too low, the 5 splittings on the surface 0.29 eV (31%) too low and the 3 recombinations 0.28 eV (22%) too high. In rev-vdW-DF2, 29 differences between them of over 0.2 eV (0.87 on average) were 58% off, and 86% had the right sign. So rev-vdW-DF2 missed our pass mark (0.2 eV and 25%, with differences under 50% off and 85% right in sign). RPBE met it. Trends between faces are barely tested. No measured case had a halogen, a precursor or a large ligand, or was on Mo or a silicide.", "A random 162 steps were searched again on PET-MAD alone, about three times as hard and from another seed. In rev-vdW-DF2 its top was over 0.1 eV lower (about 14% of a typical barrier) in 24, and that much higher in 11. Only 10 of the lower ones were converged saddles that lead to the products, and those were at most 0.5 eV lower.", "As a test of the program alone, VASP made r²SCAN+rVV10 single points on the same structures for 1099 steps of smaller fragments without spin. Its barriers differed from our DFT code's by a mean 0.004 eV (0.6% of their mean size), and by at most 0.03."], "outcome": "The top is a saddle that was converged on DFT's forces, with a negative curvature along its mode. DFT relaxations from its two sides gave the structures before and after it. Those could stop at 0.05 eV/Å, so either may be a shelf and no true minimum.", "top_above_the_reactants_eV": {"rev-vdW-DF2": 1.4, "r²SCAN+rVV10": 1.49, "optB88-vdW": 1.42, "RPBE": 1.47, "range": "0.09 eV, 6% of their mean size (0.09 eV without RPBE)"}, "reaction_energy_eV": {"rev-vdW-DF2": -0.92, "r²SCAN+rVV10": -1.04, "optB88-vdW": -0.85, "RPBE": -0.86, "range": "0.19 eV, 21% of their mean size (0.19 eV without RPBE)", "signs": "agree"}, "rates": {"about": "By transition-state theory, at kT/h over the highest in free energy of the top and the two sides, with no tunnelling, diffusion or count of equivalent paths. Where two fragments meet, a constant is per site, and is to be multiplied by both coverages. The adsorbate's atoms vibrate harmonically on a rigid slab, with imaginary modes and those under 50 cm⁻¹ raised to that, which understates the entropy of what is loosely bound.", "°C": [200, 300, 400], "forward": {"rev-vdW-DF2_zero_point_change_to_the_top_eV": -0.11, "rev-vdW-DF2_prefactor_over_the_top_at_300_°C_per_s": "5.8e+12", "log10_rate_constant_per_s": {"rev-vdW-DF2": [-1.1, 1.4, 3.2], "r²SCAN+rVV10": [-2.0, 0.6, 2.5], "optB88-vdW": [-1.3, 1.2, 3.0], "RPBE": [-1.8, 0.8, 2.6], "range": [0.9, 0.8, 0.7], "range_without_RPBE": [0.9, 0.8, 0.7]}}, "backward": {"rev-vdW-DF2_zero_point_change_to_the_top_eV": 0.01, "rev-vdW-DF2_prefactor_over_the_top_at_300_°C_per_s": "1.4e+13", "log10_rate_constant_per_s": {"rev-vdW-DF2": [-11.7, -7.3, -4.3], "r²SCAN+rVV10": [-13.9, -9.2, -5.8], "optB88-vdW": [-11.3, -7.0, -4.0], "RPBE": [-11.8, -7.4, -4.3], "range": [2.6, 2.2, 1.8], "range_without_RPBE": [2.6, 2.2, 1.8]}}}, "in_rev-vdW-DF2": {"apart": {"CH3O*": "O to 2 Ru", "CH3*": "C to 2 Ru; H to 1 Ru", "O*": "O to 2 Ru"}, "along_the_path": {"before": {"eV_against_the_top_on_the_structures_mesh": -1.25, "parting_C1–O5_Å": 1.44, "bonded": "O to 2 Ru"}, "top": {"eV_against_the_top_on_the_structures_mesh": 0.0, "parting_C1–O5_Å": 1.87, "bonded": "C to 1 Ru; O to 2 Ru"}, "after": {"eV_against_the_top_on_the_structures_mesh": -1.96, "parting_C1–O5_Å": 2.94, "bonded": "C to 2 Ru; H to 1 Ru; O to 2 Ru"}}, "at_the_top": {"bonds_to_the_slab_Å": {"C1–Ru(s)": [2.4], "O5–Ru(s)": [1.94, 1.97]}, "own_bonds_Å": {"C1–H2": 1.09, "C1–H3": 1.09, "C1–H4": 1.11}, "bader_charge_e": -0.58, "bader_charges_e": {"C1": 0.0, "H2": 0.07, "H3": 0.07, "H4": 0.06, "O5": -0.78}, "work_function_eV": {"clean": 4.87, "with_it": 4.61}, "d_band_centre_of_the_bonded_atoms_when_clean_eV": -1.36, "largest_move_of_a_slab_atom_Å": 0.12, "wavenumbers_cm-1": "661i 80 142 150 198 345 465 693 823 1108 1338 1372 2817 3070 3162", "structure_Å": "C1 0.00 0.00 2.37; H2 0.90 -0.60 2.52; H3 -0.74 -0.03 3.17; H4 0.23 1.03 2.04; O5 -0.94 -1.26 1.36; Ru(s) -0.75 0.24 0.10; Ru(s) -0.44 -2.61 0.05"}}, "run_times": ["a search for a fragment's poses with the learned potential PET-MAD (85 atoms): 176 s on 16 vCPUs (AMD EPYC).", "a search for a step's saddles with the learned potential PET-MAD (85 atoms): 986 s on 16 vCPUs (Intel Xeon).", "rev-vdW-DF2 search for a saddle and its ends in our DFT code, with the learned potential PET-MAD choosing the steps, 2 runs (85 atoms): 959 to 1,104 s each on 16 vCPUs (AMD EPYC, Intel Xeon).", "rev-vdW-DF2 relaxation of a slab in our DFT code (80 atoms): 45 s on 16 vCPUs (AMD EPYC).", "rev-vdW-DF2 single point on a slab in our DFT code, with a search for lower electronic states, 3 runs (80 to 85 atoms): 29 to 1,007 s each on 16 vCPUs (AMD EPYC, Intel Xeon).", "r²SCAN+rVV10 single point on a slab in our DFT code, with a search for lower electronic states, 2 runs (80 to 85 atoms): 156 to 441 s each on 16 vCPUs (AMD EPYC).", "optB88-vdW single point on a slab in our DFT code, with a search for lower electronic states, 2 runs (80 to 85 atoms): 54 to 123 s each on 16 vCPUs (AMD EPYC, Intel Xeon).", "RPBE single point on a slab in our DFT code, with a search for lower electronic states, 2 runs (80 to 85 atoms): 37 to 92 s each on 16 vCPUs (AMD EPYC, Intel Xeon).", "searches for saddles and their ends with a learned potential, and not DFT (85 atoms): 24 s on one shared H100.", "rev-vdW-DF2 force constants of an adsorbate by finite differences in our DFT code (85 atoms): 2,253 s on 16 vCPUs (Intel Xeon)."]}